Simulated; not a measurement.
{"formula": "HgGa4As4Se", "space_group": "R3m", "property": "point defect", "of": {"defect": "Hg vacancy"}, "method": {"name": "r²SCAN+rVV10 supercell at one k-point, searched from several starting structures in PBEsol, corrected for its size, and set against HSE06's band edges", "program": "VASP 6.6.1, with our DFT code for the band edges and the permittivity, and pydefect 0.10.1 for the correction"}, "notes": ["Charges from +2 to −2 were calculated, in a supercell of 70 atoms whose images lie 10.7 Å apart. There, at one mean-value k-point, away from Γ, VASP relaxed 18 defect structures with PBEsol, and then, with r²SCAN+rVV10, the best at each charge that the defect held. A relaxation stops, often at its first step in the second functional, once it is predicted to gain under 4 meV more in the first or 8 meV in the second, and that gain is counted. One that runs out of steps may have up to 50 meV left. The size correction (after Kumagai and Oba) uses a static permittivity of 14.7 to 15.8 by axis.", "At a charge of 0 or above, the vacancy's holes can bond the anions around it in many ways. So further starting structures brought those anions together, or moved one towards the empty site. The most promising new structures, if any, were also relaxed in r²SCAN+rVV10, and count where it finds them clearly lower. A still lower one isn't ruled out.", "Only the nearest neighbours are listed, so longer bonds may be left out.", "The remaining notes are on the crystal's structure and ground state.", "Without spin–orbit coupling, a narrow gap in r²SCAN+rVV10 of a compound of Sb, Te, Hg or Tl can be too wide as well as too narrow.", "With spin–orbit coupling a gap in r²SCAN+rVV10 is usually too narrow, so it needn't be nearer the real one than the gap without."], "caution": "Some of these results are doubtful; see the notes after them.", "values": {"host_band_gap_eV": 0.98, "stable_charges": [0, -1, -2], "transition_levels": [{"charges": "0/-1", "above_valence_band_eV": 0.02, "below_conduction_band_eV": 0.96, "kind": "shallow acceptor"}, {"charges": "-1/-2", "above_valence_band_eV": 0.1, "below_conduction_band_eV": 0.89, "kind": "shallow acceptor"}], "formation_energy_with_fermi_level_at_valence_band_top_eV": {"0": 1.74, "-1": 1.76, "-2": 1.86}, "formation_energy_with_fermi_level_in_mid_gap_eV": 0.87, "growth_for_these_energies": {"favours_the_defect": "most", "chemical_potentials_from_elements_at_0_K_eV": {"Hg": 0.0}, "in_equilibrium_with": ["the phases into which the crystal would decompose, in its place", "elemental Hg"]}}, "structure": {"cell": {"a": 4.026, "c": 50.365}, "sites": [["Hg", "3a", 0, 0, 0], ["Ga", "3a", 0, 0, 0.1949], ["Ga", "3a", 0, 0, 0.3992], ["Ga", "3a", 0, 0, 0.5925], ["Ga", "3a", 0, 0, 0.7971], ["As", "3a", 0, 0, 0.0503], ["As", "3a", 0, 0, 0.2436], ["As", "3a", 0, 0, 0.4479], ["As", "3a", 0, 0, 0.8457], ["Se", "3a", 0, 0, 0.6402]], "relaxed_in": "r²SCAN+rVV10", "starting_structure": "a calculated one, made by putting other elements into a structure from the Materials Project or the Crystallography Open Database and relaxing it with the learned potential PET-OMat"}, "ground_state": {"method": "r²SCAN+rVV10", "program": "our DFT code", "energy_above_hull_meV_per_atom": 17, "magnetic_order": "none"}, "notes_on_the_results": {"notes": ["Aligned by the mean electrostatic potential, HSE06's valence-band top lies 0.18 eV below r²SCAN+rVV10's, and its conduction-band bottom 0.26 eV above r²SCAN+rVV10's, whose gap is 0.55 eV with the supercell's settings. These values leave out spin–orbit coupling, which narrows the ground state's gap by 0.11 eV. Unless it is said below, a deep level stays put while those edges move, so its depth changes by that edge's shift.", "The level (0/−1) is shallow: no deeper state of its hole was found by a search that began in PBEsol, and a hydrogen-like model with a calculated band mass of 0.42 free-electron masses binds it by roughly 0.024 eV. The level (−1/−2) is shallow: no deeper state of its hole was found by a search that began in PBEsol, and a hydrogen-like model with a calculated band mass of 0.42 free-electron masses binds it by roughly 0.095 eV.", "At a charge of −2, its nearest As (at first 2.53 Å away) moves about 0.35 Å inwards, and its 3 nearest Se (at first 2.68 Å away) move about 0.35 Å inwards.", "At a charge of 0 it or the atoms near it can rearrange, but the best such structure that was found misses being stable by 0.40 eV where it comes nearest: one Se atom nearby moves 2.0 Å towards the site, and then has 1 As at 2.44 Å and 2 Hg at 2.69 to 2.77 Å.", "These energies put the crystal 17 meV per atom above its competing phases of other formulas, which is within the functional's error, so it is taken as level with them, which narrows the chemical potentials' range or fixes them.", "With the Fermi level at the valence-band top, the formation energy is 2.60 eV at a charge of +2 and 3.19 eV at +1. By these runs those charges are never stable, and in a larger cell the defect may not keep them.", "With the Fermi level less than 0.06 eV below the conduction-band bottom its energy is below zero, so it would form until it had pushed the Fermi level back."], "on_the_method": {"known_error": "This sort of defect wasn't checked systematically, but donors' levels deeper than 0.1 eV were 0.4 eV from measured ones on average, and anion vacancies' 0.6 eV; formation energies were 0.5 eV off for Schottky and Frenkel pairs, nearly all in halides, and a like calculation of neutral oxygen vacancies was 0.8 eV off."}}, "run_times": {"this_property": ["Our DFT code, r²SCAN single point, 2 runs (10 atoms): 11 s (49 k-points) and 15 s (196 k-points) on 4 vCPUs (AMD EPYC).", "Our DFT code, r²SCAN single point with band energies (10 atoms, 121 k-points, bands at 88 k-points): 20 s on 16 vCPUs (AMD EPYC).", "Our DFT code, r²SCAN single point with band energies (10 atoms, 121 k-points, bands at 3 k-points): 15 s on 4 vCPUs (AMD EPYC).", "Our DFT code, HSE06 single point (10 atoms, 100 k-points): 1.9 min on 16 vCPUs (AMD EPYC).", "Our DFT code, r²SCAN single point with band energies (10 atoms, 100 k-points, bands at 4 k-points): 12 s on 4 vCPUs (AMD EPYC).", "Our DFT code, r²SCAN DFPT Γ-point phonons, permittivity and Born charges with their ground state (10 atoms, 196 k-points, further k-points of its own for the field's response): 3.1 min on 16 vCPUs (AMD EPYC).", "pydefect, finite-size charge corrections, 15 runs: 2 to 3 s each on 4 vCPUs (AMD EPYC), summing to 34 s.", "Its runs, timed or not, include those on the perfect crystal, and any on an element, but not those behind its hull of competing phases."]}}